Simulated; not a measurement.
{"formula": "FeTi3Sb2(PO4)6", "space_group": "R3", "property": "orbital make-up of the electronic states", "method": {"name": "r²SCAN+U (U = 2.5 eV on Fe and 1.4 eV on Ti), with Löwdin's projections of the states", "program": "our DFT code", "known_error": "In our tests on eleven compounds of Cr to Ni, VASP's U, which acts on other orbitals than our DFT code's, gave the d states 1 to 9 points more of the valence edge, in one made the lowest empty state another band's, and moved the d states' centre up by up to 0.4 eV and the anion's p down by up to 0.6 in the five where those were compared, while another choice of orbitals often changes a share by 10 to 60% of itself."}, "notes": ["Our DFT code projects the states on free atoms' orbitals, made orthogonal by Löwdin's method, and our own script averages over energy, so counts and shares are approximate.", "A shell's centre is the mean energy of the middle 80% of its filled states, over all its element's atoms, and its marks are the means around their 10% and 90% points. Its count includes its share of the bonds, so a formally empty shell has one too.", "What a shell has below the lowest energy that is counted, as in the 2s bands of N, O and F, is left out, so its count can be short.", "Energies are from the valence-band top, and states are counted down to −12 eV, or −17 for Sb 5s. A shell may have gaps between its marks, so its centre is a mean and needn't be a level. Weight in a distant band can pull a mark far out, and the centre too.", "The U lowers the filled states of the shell that it acts on and raises the empty ones, so these figures depend on its size.", "The shares of the highest filled and the lowest empty state are means over any states that are degenerate with them. Those within 0.3 eV can differ, since a flatter band nearby can outweigh that state.", "The rest of the states lies in shells that aren't named, such as most elements' outer s, or in no orbital, as between the atoms. Most metals' empty p shells aren't projected on, so their neighbours' counts and shares take in part of that weight.", "These states are calculated without spin–orbit coupling, which would split Sb 5p.", "The remaining notes are on the crystal's structure and ground state.", "In our tests on oxides, the gap in r²SCAN with a U missed measured ones by 0.5 eV on average, and was about as often too wide as too narrow.", "r²SCAN+U can choose the wrong magnetic order, or give one to a crystal that really has none."], "caution": "The crystal's structure or ground state is in some doubt; see the notes after the results.", "structure": {"cell": {"a": 8.501, "c": 23.184}, "sites": [["Fe", "3a", 0, 0, 0.0158], ["Ti", "3a", 0, 0, 0.2004], ["Ti", "3a", 0, 0, 0.5046], ["Ti", "3a", 0, 0, 0.7006], ["Sb", "3a", 0, 0, 0.3749], ["Sb", "3a", 0, 0, 0.8855], ["P", "9b", 0.036, 0.3728, 0.7631], ["P", "9b", 0.0452, 0.6686, 0.265], ["O", "9b", 0.084, 0.2477, 0.0462], ["O", "9b", 0.0512, 0.2047, 0.749], ["O", "9b", -0.0067, 0.8128, 0.2577], ["O", "9b", 0.1286, 0.4537, 0.8199], ["O", "9b", 0.1665, 0.706, 0.3174], ["O", "9b", 0.1206, 0.6382, 0.2093], ["O", "9b", 0.1885, 0.7207, 0.6086], ["O", "9b", 0.1433, 0.5117, 0.1032]], "relaxed_in": "r²SCAN+U (U = 2.5 eV on Fe and 1.4 eV on Ti)", "starting_structure": "a calculated one from the Materials Project"}, "values": {"filled_shells": {"Fe 3d": {"electrons_per_atom": 6.1, "centre_eV": -3.81, "lower_mark_eV": -6.9, "upper_mark_eV": -0.8}, "Ti 3d": {"electrons_per_atom": 2.0, "centre_eV": -4.4, "lower_mark_eV": -8.8, "upper_mark_eV": 0.0}, "Sb 5s": {"electrons_per_atom": 1.7, "centre_eV": -8.74, "lower_mark_eV": -12.7, "upper_mark_eV": -3.8}, "Sb 5p": {"electrons_per_atom": 1.3, "centre_eV": -6.32, "lower_mark_eV": -9.2, "upper_mark_eV": -3.6}, "P 3p": {"electrons_per_atom": 1.0, "centre_eV": -7.5, "lower_mark_eV": -8.7, "upper_mark_eV": -4.7}, "O 2p": {"electrons_per_atom": 4.9, "centre_eV": -5.36, "lower_mark_eV": -8.7, "upper_mark_eV": -3.0}}, "shares_within_0.3_eV_of_the_valence_band_top_percent": {"Ti 3d": 83, "O 2p": 12, "P 3p": 1, "the rest": 3}, "shares_within_0.3_eV_of_the_conduction_band_bottom_percent": {"Ti 3d": 80, "O 2p": 13, "P 3p": 2, "Sb 5p": 2, "the rest": 3}, "shares_of_the_highest_filled_state_percent": {"Ti 3d": 82, "O 2p": 13, "P 3p": 1, "the rest": 3}, "shares_of_the_lowest_empty_state_percent": {"Ti 3d": 80, "O 2p": 13, "P 3p": 2, "Sb 5p": 2, "the rest": 3}, "other_spins_edge_below_the_valence_band_top_eV": 0.45, "other_spins_edge_above_the_conduction_band_bottom_eV": 0.05, "top_and_bottom_have_opposite_spins": false}, "ground_state": {"method": "r²SCAN+U", "program": "our DFT code", "energy_above_hull_meV_per_atom": 66, "magnetic_order": "ferromagnetic", "kind_of_order_is_decided_in_this_method": false}, "notes_on_the_results": {"notes": ["The remaining notes are on the crystal's structure and ground state.", "The crystal's relaxation moved far from the starting structure.", "The magnetic order is undecided, since the lowest states are too close to rank with confidence.", "The electrons with a U may settle in several states, and this is the lowest that a search found in this cell."]}, "run_times": {"this_property": ["Our DFT code, r²SCAN+U single point with density of states (36 atoms, 4×4×4 k-mesh, 8×8×8 k-mesh for the density of states, spin-polarised): 4.2 min on 16 vCPUs (AMD EPYC)."]}}